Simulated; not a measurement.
{"material": "Zr₅Si₃ on H-terminated diamond(111)", "family": "contacts to diamond", "design": {"semiconductor": "diamond", "face": "(111)", "contact": "Zr5Si3", "termination": "H"}, "name": "Zr₅Si₃ on H-terminated diamond(111)", "semiconductor": "diamond", "semiconductor_face": "(111)", "contact": "Zr5Si3", "contact_structure": "Mn₅Si₃ type", "contact_space_group": "P6_3/mcm", "spin": "none, so any magnetic order is left out", "terminating_element": "H", "segregated_element": null, "method": "Periodic cells of alternating semiconductor and contact, each with two interfaces and its own orientation of the contact, which takes the strain. The learned potential PET-MAD chose each cell's endings and arrangement. Our DFT code then relaxed all but the semiconductor's middle in r²SCAN (PAW, 480 eV). A barrier joins r²SCAN's Fermi level to the bulk's HSE06 band edges through the electrostatic potential in that middle, with spin–orbit coupling in the valence edge. It and the interface energy are means of the cell's two interfaces. The interface energy is against the bulk semiconductor and the strained contact, whose strain energy is the learned potential's, at the chemical potentials given, which are in the middle of any range that is left free, and against the pure element for any added atoms. That with no reservoir has each cell at the potentials that favour it least, of those that the two crystals allow. A relaxation has settled once its forces are under 0.12 eV/Å and the next step promises under 0.03 eV, or once they are under 0.35 eV/Å and two steps have gained under 0.03 eV.", "check_against_measurements": {"summary": "This method failed its comparison with measurements on such contacts. Against published hole barriers of 38 contacts on bare or terminated diamond, it was 0.62 eV off (root mean square), and 0.31 eV too high on average. The difference between two contacts or terminations was 0.66 eV off, which ties with the 0.67 eV of predicting none. Compounds and interface energies are unchecked. That comparison came before terminated faces were made to keep their order, and a rerun of most of those cases was no better. The calculated gap is 5.30 eV, against a measured 5.47 (as quoted by Baumann and Nemanich, Journal of Applied Physics 83, 2072, 1998). So these values are this method's, and aren't known to be a real contact's.", "properties": {}}, "notes": ["with one cell, the barrier is that of the arrangement found, and another search could give a different one", "every interface is clean and at 0 K; the search lets the outer 3 to 4 Å of each crystal mix, which for a reactive metal can take up most or all of the contact, as that may be only 11 Å thick", "the search is short and can miss the lowest arrangement, and the barriers have no image lowering or band bending", "the k-mesh is shifted to leave out the zone's centre, so states at a band's very edge aren't sampled; a negative barrier means that the Fermi level lies in the band, and its size is rough", "VASP supplied the band edges' small steps from the k-mesh to the true extrema, and the spin–orbit shift", "each face has one terminating atom for each of its outer atoms, and the search favoured arrangements that keep that layer on it under the contact"], "electron_barrier_eV": 4.43, "hole_barrier_eV": 0.87, "hse06_band_gap_eV": 5.3, "interface_energy_J_per_m2": 0.69, "interface_energy_with_no_reservoir_J_per_m2": 0.92, "values_are": "means over the cells", "cells_without_a_result": 0, "barrier_standard_error_eV": 0.14, "barrier_standard_error_is": "from the 0.14 eV by which such a contact's cells usually scatter", "chemical_potentials_against_the_elements_eV": {"C": 0.0, "Zr": -0.7, "Si": -1.17}, "cells": [{"contact_face": "(0001)", "contact_strains_percent": [-5.5, -5.5], "area_angstrom2": 49.4, "formula": "C198H18Si18Zr28", "electron_barrier_eV": 4.43, "hole_barrier_eV": 0.87, "interface_energy_J_per_m2": 0.69, "k_mesh": [4, 4, 1], "largest_force_eV_per_angstrom": 0.175, "relaxation_settled": true, "thickest_mixed_layer_angstrom": 0.0, "contact_atoms": 46, "contact_atoms_over_3.6_angstrom_from_the_semiconductors": 46, "structure_from_the_learned_potential": {"lattice_angstrom": [[7.553, 0.0, 0.0], [-3.777, 6.541, 0.0], [1.611, 2.032, 43.955]], "species": ["Zr", "Si", "Zr", "Zr", "Si", "Zr", "Zr", "Zr", "Si", "Si", "H", "H", "H", "H", "H", "H", "H", "H", "H", "C", "C", "C", "C", "C", "C", "C", "C", "C", "C", "C", "C", "C", "C", "C", "C", "C", "C", "C", "C", "C", "C", "C", "C", "C", "C", "C", "C", "C", "C", "C", "C", "C", "C", "C", "C", "C", "C", "C", "C", "C", "C", "C", "C", "C", "C", "C", "C", "C", "C", "C", "C", "C", "C", "C", "C", "C", "C", "C", "C", "C", "C", "C", "C", "C", "C", "C", "C", "C", "C", "C", "C", "C", "C", "C", "C", "C", "C", "C", "C", "C", "C", "C", "C", "C", "C", "C", "C", "C", "C", "C", "C", "C", "C", "C", "C", "C", "C", "C", "C", "C", "C", "C", "C", "C", "C", "C", "C", "C", "C", "C", "C", "C", "C", "C", "C", "C", "C", "C", "C", "C", "C", "C", "C", "C", "C", "C", "C", "C", "C", "C", "C", "C", "C", "C", "C", "C", "C", "C", "C", "C", "C", "C", "C", "C", "C", "C", "C", "C", "C", "C", "C", "C", "C", "C", "C", "C", "C", "C", "C", "C", "C", "C", "C", "C", "C", "C", "C", "C", "C", "C", "C", "C", "C", "C", "C", "C", "C", "C", "C", "C", "C", "C", "C", "C", "C", "C", "C", "C", "C", "C", "C", "C", "C", "C", "C", "C", "C", "H", "H", "H", "H", "H", "H", "H", "H", "H", "Si", "Si", "Zr", "Zr", "Si", "Zr", "Zr", "Zr", "Si", "Zr", "Si", "Si", "Zr", "Zr", "Zr", "Zr", "Zr", "Si", "Zr", "Si", "Zr", "Si", "Zr", "Zr", "Si", "Zr", "Si", "Si", "Zr", "Zr", "Zr", "Zr", "Zr", "Si", "Zr", "Si"], "cartesian_positions_angstrom": [[5.414, 2.093, -17.539], [4.079, 4.406, -17.297], [-1.127, 4.866, -16.011], [2.498, 2.608, -16.01], [4.856, 3.054, -14.888], [-0.298, 2.057, -14.818], [4.512, 0.48, -14.803], [3.527, 5.361, -14.666], [1.757, 0.452, -14.714], [1.11, 4.439, -14.702], [-2.506, 4.356, -11.604], [3.785, 2.162, -11.606], [1.281, 6.543, -11.604], [2.526, 4.36, -11.602], [6.304, 2.192, -11.606], [1.271, 2.176, -11.603], [2.521, -0.002, -11.602], [0.011, 4.364, -11.601], [0.015, -0.001, -11.6], [-2.51, 4.356, -10.502], [3.783, 2.173, -10.503], [1.267, 2.175, -10.5], [2.525, -0.005, -10.5], [2.526, 4.357, -10.499], [5.043, -0.006, -10.498], [-1.25, 2.176, -10.501], [0.008, 4.356, -10.501], [0.009, -0.006, -10.495], [2.527, 2.902, -10.02], [5.043, 2.901, -10.019], [3.784, 0.719, -10.016], [-1.25, 5.082, -10.018], [1.268, 0.722, -10.018], [3.785, 5.081, -10.018], [1.267, 5.081, -10.017], [6.303, 0.721, -10.018], [0.01, 2.902, -10.017], [2.522, 2.903, -8.473], [5.041, 2.904, -8.47], [-1.253, 5.083, -8.471], [1.266, 0.722, -8.471], [3.782, 5.083, -8.471], [3.782, 0.724, -8.469], [1.266, 5.082, -8.472], [6.299, 0.721, -8.471], [0.004, 2.903, -8.47], [0.008, 5.808, -7.958], [5.042, 1.449, -7.957], [3.782, 3.629, -7.958], [2.523, 1.451, -7.957], [-2.512, 5.809, -7.958], [0.006, 1.448, -7.959], [-1.253, 3.629, -7.956], [2.524, 5.809, -7.956], [1.264, 3.629, -7.957], [0.007, 5.812, -6.418], [2.524, 1.45, -6.418], [5.042, 1.452, -6.419], [2.526, 5.81, -6.418], [-2.511, 5.814, -6.418], [3.782, 3.631, -6.419], [-1.251, 3.63, -6.419], [0.008, 1.45, -6.418], [1.263, 3.63, -6.418], [2.523, 4.357, -5.904], [3.783, 2.178, -5.904], [1.267, 2.178, -5.903], [3.784, 6.538, -5.904], [6.301, 2.178, -5.904], [-2.511, 4.358, -5.905], [0.007, 4.358, -5.904], [5.044, -0.003, -5.905], [2.527, -0.003, -5.902], [2.525, 4.36, -4.364], [0.006, -0.001, -4.365], [0.006, 4.36, -4.364], [1.265, 2.18, -4.362], [3.782, 2.178, -4.363], [-1.252, 2.179, -4.363], [5.04, -0.001, -4.363], [-2.511, 4.36, -4.362], [2.523, -0.002, -4.361], [5.042, 2.905, -3.85], [3.783, 5.087, -3.849], [6.3, 0.725, -3.85], [0.007, 2.907, -3.849], [-1.252, 5.086, -3.848], [1.264, 0.726, -3.848], [2.525, 2.907, -3.85], [1.266, 5.085, -3.851], [3.783, 0.725, -3.848], [5.036, 2.907, -2.313], [3.777, 5.088, -2.313], [6.294, 0.727, -2.313], [0.0, 2.907, -2.313], [-1.259, 5.088, -2.313], [1.259, 0.727, -2.313], [2.518, 2.907, -2.313], [1.259, 5.088, -2.313], [3.777, 0.727, -2.313], [-1.259, 3.634, -1.799], [-2.518, 5.814, -1.799], [0.0, 1.454, -1.799], [1.259, 3.634, -1.799], [0.0, 5.814, -1.799], [2.518, 1.454, -1.799], [3.777, 3.634, -1.799], [2.518, 5.814, -1.799], [5.036, 1.454, -1.799], [-1.259, 3.634, -0.257], [-2.518, 5.814, -0.257], [0.0, 1.454, -0.257], [1.259, 3.634, -0.257], [0.0, 5.814, -0.257], [2.518, 1.454, -0.257], [3.777, 3.634, -0.257], [2.518, 5.814, -0.257], [5.036, 1.454, -0.257], [0.0, 4.361, 0.257], [-1.259, 6.541, 0.257], [1.259, 2.18, 0.257], [2.518, 4.361, 0.257], [1.259, 6.541, 0.257], [3.777, 2.18, 0.257], [5.036, 4.361, 0.257], [0.0, 0.0, 0.257], [-1.259, 2.18, 0.257], [0.0, 4.361, 1.799], [-1.259, 6.541, 1.799], [1.259, 2.18, 1.799], [2.518, 4.361, 1.799], [1.259, 6.541, 1.799], [3.777, 2.18, 1.799], [5.036, 4.361, 1.799], [0.0, 0.0, 1.799], [-1.259, 2.18, 1.799], [1.259, 5.088, 2.313], [3.777, 0.727, 2.313], [2.518, 2.907, 2.313], [3.777, 5.088, 2.313], [6.294, 0.727, 2.313], [5.036, 2.907, 2.313], [-1.259, 5.088, 2.313], [1.259, 0.727, 2.313], [0.0, 2.907, 2.313], [1.261, 5.094, 3.851], [3.779, 0.731, 3.848], [2.522, 2.912, 3.85], [3.781, 5.09, 3.85], [6.299, 0.729, 3.848], [5.04, 2.912, 3.846], [-1.252, 5.095, 3.849], [1.264, 0.73, 3.85], [0.006, 2.912, 3.85], [5.039, 1.456, 4.36], [0.004, 1.458, 4.364], [0.004, 5.821, 4.365], [2.521, 5.818, 4.364], [2.522, 1.458, 4.362], [-2.514, 5.818, 4.362], [3.781, 3.636, 4.364], [-1.255, 3.639, 4.362], [1.264, 3.64, 4.362], [5.039, 1.46, 5.9], [0.005, 5.821, 5.904], [0.005, 1.46, 5.907], [3.783, 3.64, 5.903], [2.522, 5.822, 5.905], [-2.512, 5.821, 5.903], [2.524, 1.46, 5.904], [1.263, 3.64, 5.904], [-1.253, 3.64, 5.904], [-1.252, 6.547, 6.417], [5.039, 0.007, 6.416], [3.783, 2.186, 6.418], [1.266, 2.186, 6.418], [2.523, 4.368, 6.418], [0.005, 4.369, 6.419], [7.558, 0.004, 6.42], [-2.512, 4.368, 6.42], [6.296, 2.184, 6.417], [2.522, 0.005, 7.956], [1.261, 6.547, 7.955], [3.781, 2.187, 7.957], [1.261, 2.188, 7.957], [5.041, 4.368, 7.958], [2.522, 4.366, 7.958], [3.782, 6.548, 7.959], [0.005, 4.369, 7.957], [6.3, 2.186, 7.957], [0.004, 2.916, 8.467], [1.265, 0.734, 8.47], [1.263, 5.094, 8.47], [6.297, 0.732, 8.47], [-1.254, 5.093, 8.47], [3.78, 0.734, 8.47], [2.522, 2.911, 8.47], [3.782, 5.093, 8.474], [5.039, 2.913, 8.47], [0.006, 2.916, 10.013], [1.269, 0.734, 10.016], [1.266, 5.101, 10.017], [6.302, 0.734, 10.016], [-1.251, 5.1, 10.017], [3.784, 5.098, 10.02], [2.529, 2.917, 10.016], [3.785, 0.736, 10.018], [5.042, 2.916, 10.017], [2.526, 5.822, 10.498], [2.524, 1.464, 10.499], [0.009, 1.462, 10.497], [5.045, 1.462, 10.499], [-1.252, 3.647, 10.495], [1.267, 3.645, 10.495], [-2.511, 5.822, 10.498], [3.785, 3.646, 10.504], [0.007, 5.823, 10.501], [2.538, 5.81, 11.599], [2.525, 1.46, 11.604], [5.051, 1.457, 11.599], [0.004, 1.471, 11.604], [-2.504, 5.829, 11.598], [3.79, 3.643, 11.605], [0.015, 5.821, 11.604], [-1.259, 3.648, 11.6], [1.277, 3.65, 11.599], [4.989, 2.546, 14.748], [1.858, 5.098, 14.754], [-0.556, 4.177, 14.702], [-0.52, 0.93, 14.826], [1.884, -0.049, 14.882], [2.232, 2.522, 14.831], [4.106, 4.677, 16.043], [4.23, 0.391, 16.042], [-1.109, 5.133, 17.344], [1.33, 0.908, 17.554], [2.677, 6.48, 17.636], [3.383, 2.528, 17.638], [1.315, 4.142, 17.582], [-1.464, 2.538, 17.585], [4.288, 4.753, 19.035], [4.078, 0.267, 19.035], [2.255, 2.497, 20.386], [4.958, 2.514, 20.372], [-0.506, 0.901, 20.384], [1.904, 5.111, 20.38], [-0.494, 4.068, 20.735], [-1.85, 6.421, 20.709], [4.293, 0.406, 21.992], [4.067, 4.634, 21.992], [-1.122, 5.16, 23.268], [1.294, 0.97, 23.24], [2.675, 6.468, 23.609], [3.398, 2.525, 23.601], [1.309, 4.137, 23.59], [-1.45, 2.544, 23.605], [4.284, 4.772, 24.949], [4.061, 0.287, 24.949], [2.262, 2.494, 26.389], [4.97, 2.508, 26.345], [-0.512, 0.893, 26.403], [1.902, 5.095, 26.331]]}, "structure_relaxed_in_r2scan": {"lattice_angstrom": [[7.553, 0.0, 0.0], [-3.777, 6.541, 0.0], [1.677, 1.956, 44.037]], "species": ["Zr", "Si", "Zr", "Zr", "Si", "Zr", "Zr", "Zr", "Si", "Si", "H", "H", "H", "H", "H", "H", "H", "H", "H", "C", "C", "C", "C", "C", "C", "C", "C", "C", "C", "C", "C", "C", "C", "C", "C", "C", "C", "C", "C", "C", "C", "C", "C", "C", "C", "C", "C", "C", "C", "C", "C", "C", "C", "C", "C", "C", "C", "C", "C", "C", "C", "C", "C", "C", "C", "C", "C", "C", "C", "C", "C", "C", "C", "C", "C", "C", "C", "C", "C", "C", "C", "C", "C", "C", "C", "C", "C", "C", "C", "C", "C", "C", "C", "C", "C", "C", "C", "C", "C", "C", "C", "C", "C", "C", "C", "C", "C", "C", "C", "C", "C", "C", "C", "C", "C", "C", "C", "C", "C", "C", "C", "C", "C", "C", "C", "C", "C", "C", "C", "C", "C", "C", "C", "C", "C", "C", "C", "C", "C", "C", "C", "C", "C", "C", "C", "C", "C", "C", "C", "C", "C", "C", "C", "C", "C", "C", "C", "C", "C", "C", "C", "C", "C", "C", "C", "C", "C", "C", "C", "C", "C", "C", "C", "C", "C", "C", "C", "C", "C", "C", "C", "C", "C", "C", "C", "C", "C", "C", "C", "C", "C", "C", "C", "C", "C", "C", "C", "C", "C", "C", "C", "C", "C", "C", "C", "C", "C", "C", "C", "C", "C", "C", "C", "C", "C", "C", "C", "H", "H", "H", "H", "H", "H", "H", "H", "H", "Si", "Si", "Zr", "Zr", "Si", "Zr", "Zr", "Zr", "Si", "Zr", "Si", "Si", "Zr", "Zr", "Zr", "Zr", "Zr", "Si", "Zr", "Si", "Zr", "Si", "Zr", "Zr", "Si", "Zr", "Si", "Si", "Zr", "Zr", "Zr", "Zr", "Zr", "Si", "Zr", "Si"], "cartesian_positions_angstrom": [[5.378, 2.113, -17.413], [4.058, 4.427, -17.076], [-1.087, 4.857, -15.898], [2.403, 2.671, -15.902], [4.806, 3.073, -14.79], [-0.347, 2.074, -14.783], [4.428, 0.495, -14.775], [3.527, 5.322, -14.456], [1.699, 0.461, -14.658], [1.085, 4.48, -14.446], [-2.51, 4.359, -11.623], [3.777, 2.185, -11.618], [1.26, 6.542, -11.623], [2.512, 4.354, -11.624], [6.29, 2.184, -11.624], [1.264, 2.177, -11.622], [2.514, -0.005, -11.62], [-0.008, 4.37, -11.622], [0.007, 0.01, -11.623], [-2.516, 4.36, -10.516], [3.777, 2.18, -10.514], [1.259, 2.181, -10.518], [2.518, -0.001, -10.516], [2.518, 4.362, -10.516], [5.035, 0.001, -10.514], [-1.256, 2.185, -10.516], [-0.003, 4.361, -10.519], [-0.0, -0.001, -10.511], [2.518, 2.908, -10.03], [5.035, 2.907, -10.031], [3.776, 0.727, -10.03], [-1.26, 5.088, -10.028], [1.259, 0.728, -10.029], [3.778, 5.086, -10.03], [1.256, 5.087, -10.03], [6.294, 0.731, -10.031], [0.002, 2.909, -10.03], [2.519, 2.907, -8.479], [5.036, 2.907, -8.48], [-1.257, 5.09, -8.478], [1.26, 0.726, -8.477], [3.779, 5.087, -8.478], [3.776, 0.726, -8.481], [1.257, 5.088, -8.48], [6.294, 0.728, -8.479], [-0.003, 2.905, -8.482], [0.001, 5.817, -7.967], [5.033, 1.453, -7.968], [3.776, 3.634, -7.967], [2.519, 1.454, -7.968], [-2.517, 5.815, -7.968], [0.0, 1.454, -7.968], [-1.259, 3.636, -7.968], [2.518, 5.814, -7.967], [1.257, 3.632, -7.97], [0.002, 5.815, -6.424], [2.518, 1.453, -6.424], [5.038, 1.452, -6.424], [2.517, 5.815, -6.422], [-2.518, 5.814, -6.425], [3.777, 3.635, -6.424], [-1.26, 3.633, -6.424], [-0.002, 1.452, -6.426], [1.257, 3.634, -6.425], [2.518, 4.36, -5.912], [3.778, 2.181, -5.912], [1.256, 2.179, -5.91], [3.778, 6.541, -5.911], [6.296, 2.181, -5.91], [-2.518, 4.362, -5.911], [-0.002, 4.362, -5.911], [5.036, -0.0, -5.909], [2.517, -0.002, -5.91], [2.518, 4.36, -4.371], [0.001, 0.0, -4.37], [-0.002, 4.36, -4.37], [1.261, 2.179, -4.369], [3.775, 2.18, -4.371], [-1.26, 2.182, -4.37], [5.035, -0.002, -4.37], [-2.516, 4.36, -4.372], [2.517, 0.0, -4.368], [5.034, 2.907, -3.855], [3.776, 5.086, -3.859], [6.294, 0.727, -3.857], [0.001, 2.906, -3.857], [-1.259, 5.087, -3.856], [1.257, 0.728, -3.856], [2.517, 2.909, -3.857], [1.26, 5.086, -3.858], [3.778, 0.727, -3.857], [5.036, 2.907, -2.313], [3.777, 5.088, -2.313], [6.294, 0.727, -2.313], [0.0, 2.907, -2.313], [-1.259, 5.088, -2.313], [1.259, 0.727, -2.313], [2.518, 2.907, -2.313], [1.259, 5.088, -2.313], [3.777, 0.727, -2.313], [-1.259, 3.634, -1.799], [-2.518, 5.814, -1.799], [0.0, 1.454, -1.799], [1.259, 3.634, -1.799], [0.0, 5.814, -1.799], [2.518, 1.454, -1.799], [3.777, 3.634, -1.799], [2.518, 5.814, -1.799], [5.036, 1.454, -1.799], [-1.259, 3.634, -0.257], [-2.518, 5.814, -0.257], [0.0, 1.454, -0.257], [1.259, 3.634, -0.257], [0.0, 5.814, -0.257], [2.518, 1.454, -0.257], [3.777, 3.634, -0.257], [2.518, 5.814, -0.257], [5.036, 1.454, -0.257], [0.0, 4.361, 0.257], [-1.259, 6.541, 0.257], [1.259, 2.18, 0.257], [2.518, 4.361, 0.257], [1.259, 6.541, 0.257], [3.777, 2.18, 0.257], [5.036, 4.361, 0.257], [0.0, 0.0, 0.257], [-1.259, 2.18, 0.257], [0.0, 4.361, 1.799], [-1.259, 6.541, 1.799], [1.259, 2.18, 1.799], [2.518, 4.361, 1.799], [1.259, 6.541, 1.799], [3.777, 2.18, 1.799], [5.036, 4.361, 1.799], [0.0, 0.0, 1.799], [-1.259, 2.18, 1.799], [1.259, 5.088, 2.313], [3.777, 0.727, 2.313], [2.518, 2.907, 2.313], [3.777, 5.088, 2.313], [6.294, 0.727, 2.313], [5.036, 2.907, 2.313], [-1.259, 5.088, 2.313], [1.259, 0.727, 2.313], [0.0, 2.907, 2.313], [1.26, 5.087, 3.857], [3.776, 0.726, 3.855], [2.518, 2.906, 3.858], [3.777, 5.089, 3.857], [6.295, 0.726, 3.856], [5.036, 2.908, 3.856], [-1.26, 5.087, 3.856], [1.259, 0.725, 3.857], [-0.0, 2.908, 3.857], [5.035, 1.454, 4.37], [-0.001, 1.454, 4.369], [-0.0, 5.814, 4.369], [2.517, 5.815, 4.369], [2.519, 1.454, 4.37], [-2.517, 5.813, 4.371], [3.777, 3.634, 4.369], [-1.259, 3.634, 4.373], [1.259, 3.634, 4.37], [5.036, 1.454, 5.912], [0.001, 5.814, 5.911], [-0.0, 1.454, 5.909], [3.776, 3.635, 5.91], [2.517, 5.813, 5.91], [-2.519, 5.814, 5.91], [2.517, 1.454, 5.91], [1.261, 3.633, 5.911], [-1.258, 3.634, 5.914], [-1.26, 6.541, 6.424], [5.036, -0.0, 6.426], [3.776, 2.181, 6.423], [1.257, 2.179, 6.424], [2.518, 4.36, 6.425], [0.001, 4.36, 6.424], [7.553, 0.0, 6.424], [-2.519, 4.361, 6.423], [6.295, 2.18, 6.425], [2.518, -0.001, 7.969], [1.257, 6.541, 7.968], [3.777, 2.181, 7.967], [1.258, 2.179, 7.968], [5.034, 4.361, 7.966], [2.519, 4.359, 7.968], [3.777, 6.542, 7.968], [0.002, 4.361, 7.968], [6.294, 2.179, 7.968], [-0.002, 2.907, 8.478], [1.259, 0.726, 8.483], [1.26, 5.089, 8.478], [6.292, 0.726, 8.478], [-1.259, 5.086, 8.479], [3.776, 0.728, 8.481], [2.517, 2.905, 8.479], [3.776, 5.088, 8.482], [5.036, 2.908, 8.478], [0.0, 2.908, 10.032], [1.258, 0.726, 10.032], [1.257, 5.085, 10.028], [6.294, 0.727, 10.026], [-1.259, 5.088, 10.03], [3.776, 5.087, 10.03], [2.518, 2.907, 10.029], [3.777, 0.726, 10.031], [5.035, 2.904, 10.029], [2.516, 5.816, 10.512], [2.518, 1.454, 10.516], [-0.001, 1.453, 10.512], [5.036, 1.452, 10.52], [-1.26, 3.634, 10.51], [1.26, 3.632, 10.514], [-2.518, 5.814, 10.521], [3.777, 3.633, 10.516], [-0.001, 5.815, 10.517], [2.514, 5.812, 11.616], [2.524, 1.448, 11.622], [5.035, 1.453, 11.623], [0.0, 1.466, 11.622], [-2.519, 5.813, 11.624], [3.783, 3.635, 11.62], [0.007, 5.823, 11.623], [-1.265, 3.62, 11.623], [1.258, 3.634, 11.621], [4.986, 2.589, 14.65], [1.824, 5.112, 14.445], [-0.617, 4.271, 14.462], [-0.524, 0.97, 14.777], [1.877, -0.021, 14.785], [2.254, 2.557, 14.781], [3.997, 4.734, 15.898], [4.279, 0.382, 15.901], [-1.148, 5.167, 17.079], [1.308, 0.939, 17.41], [2.651, 6.48, 17.615], [3.386, 2.538, 17.548], [1.274, 4.135, 17.471], [-1.483, 2.56, 17.492], [4.403, 4.79, 18.972], [3.966, 0.185, 18.971], [2.249, 2.424, 20.178], [4.957, 2.484, 20.235], [-0.45, 0.87, 20.194], [1.91, 5.092, 20.239], [-0.42, 3.92, 20.915], [-1.788, 6.298, 20.898], [4.43, 0.467, 22.026], [3.937, 4.547, 22.015], [-1.176, 5.256, 23.144], [1.231, 1.09, 23.126], [2.678, 6.462, 23.806], [3.409, 2.526, 23.802], [1.265, 4.144, 23.837], [-1.435, 2.589, 23.866], [4.399, 4.826, 25.068], [3.961, 0.221, 25.068], [2.291, 2.448, 26.536], [4.976, 2.472, 26.494], [-0.464, 0.874, 26.579], [1.936, 5.07, 26.418]]}}], "notes_on_the_results": {"notes": ["the search could add or remove atoms at the chemical potentials given, as if from a reservoir, and the interface energy includes what that gained; had the two crystals been their only source, with pure elements left over, the same cells would give 0.92 J/m², or less if those elements reacted in turn"]}, "run_times": ["structure search with the learned potential PET-MAD (262 atoms): 1,940 s on 16 vCPUs (AMD EPYC).", "r²SCAN relaxation in our DFT code (262 atoms): 319 s on 16 vCPUs (AMD EPYC).", "r²SCAN single point in our DFT code (262 atoms): 879 s on 16 vCPUs (AMD EPYC)."]}